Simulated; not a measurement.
{"formula": "W2FeNi6", "space_group": "C2/m", "property": "altermagnetism and spin splitting", "method": {"name": "r²SCAN", "program": "dft", "known_error": "Its classing of a given order agreed with a second analysis for all 137 antiferromagnets in our tests, so it is as sure as the calculated order and structure."}, "notes": ["The values leave out spin–orbit coupling.", "The remaining notes are on the crystal's structure and ground state.", "r²SCAN puts the magnetic metals Cr, Fe and Co too low in energy beside many of their compounds, so one that has been made can seem unstable, most of all where that element is among its competing phases.", "r²SCAN can give a metal moments that are too large, or that the real one lacks, and can choose the wrong order."], "values": {"is_altermagnet": false, "largest_spin_moment_within_a_sphere_μB": 2.14}, "structure": {"cell": {"a": 10.853, "b": 3.558, "c": 5.741, "beta": 108.81}, "sites": [["W", "4i", 0.4389, 0, 0.6761], ["Fe", "2a", 0, 0, 0], ["Ni", "4i", 0.1099, 0, 0.6678], ["Ni", "4i", 0.2238, 0, 0.3317], ["Ni", "4i", 0.3327, 0, 0.0013]], "relaxed_in": "r²SCAN", "starting_structure": "a calculated one from the Alexandria database"}, "ground_state": {"method": "r²SCAN", "program": "dft", "energy_above_hull_meV_per_atom": 145, "magnetic_order": "antiferromagnetic"}, "notes_on_the_results": {"notes": ["In the calculated order, spins are parallel out to 5.71 Å, and opposed in all of the Fe–Fe pairs at 5.74 Å and in all at 6.75 Å. The real crystal's pattern can be another.", "It isn't an altermagnet, since a translation takes one spin's atoms to the other's, which makes the two spins' bands the same at every k-point. None of the orders that were searched is one."]}}